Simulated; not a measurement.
{"formula": "Sr2PdMoO6", "space_group": "C2/m", "property": "orbital make-up of the electronic states", "method": {"name": "r²SCAN, with Löwdin's projections of the states", "program": "our DFT code", "known_error": "In our tests on 61 crystals, our DFT code and VASP agreed within 0.05 eV on a centre and 1 point on a share nine times in ten, but another choice of orbitals often changes a share by 10 to 60% of itself, and typically moves a centre by 0.1 eV, or by 0.3 for an early metal's d and 0.7 for a metal's p."}, "notes": ["Our DFT code projects the states on free atoms' orbitals, made orthogonal by Löwdin's method, and our own script averages over energy, so counts and shares are approximate.", "A shell's centre is the mean energy of the middle 80% of its filled states, over all its element's atoms, and its marks are the means around their 10% and 90% points. Its count includes its share of the bonds, so a formally empty shell has one too.", "What a shell has below the lowest energy that is counted, as in the 2s bands of N, O and F, is left out, so its count can be short.", "Energies are from the valence-band top, and states are counted down to −12 eV. A shell may have gaps between its marks, so its centre is a mean and needn't be a level. Weight in a distant band can pull a mark far out, and the centre too.", "The shares of the highest filled and the lowest empty state are means over any states that are degenerate with them. Those within 0.3 eV can differ, since a flatter band nearby can outweigh that state.", "The rest of the states lies in shells that aren't named, such as most elements' outer s, or in no orbital, as between the atoms. Most metals' empty p shells aren't projected on, so their neighbours' counts and shares take in part of that weight.", "The empty d shell of Sr is projected on for the shares, and not for the counts.", "The d shell of Sr is wide enough to take in part of the neighbours' states, so its weight in the filled states can be too high.", "The remaining notes are on the crystal's structure and ground state.", "In our tests on compounds of Rh, Ir, Pd, Pt or Au with oxygen or a halogen, the gap in r²SCAN was typically 30 to 50% narrower than HSE06's, which may itself be too wide."], "structure": {"cell": {"a": 10.469, "b": 5.418, "c": 5.2, "beta": 112.91}, "sites": [["Sr", "4i", 0.2329, 0, 0.7151], ["Pd", "2a", 0, 0, 0], ["Mo", "2d", 0, 0.5, 0.5], ["O", "4i", 0.3201, 0, 0.2248], ["O", "8j", 0.0637, 0.2497, 0.3089]], "relaxed_in": "r²SCAN", "starting_structure": "a calculated one from the Alexandria database"}, "values": {"filled_shells": {"Pd 4d": {"electrons_per_atom": 8.5, "centre_eV": -2.02, "lower_mark_eV": -5.3, "upper_mark_eV": -0.4}, "Mo 4d": {"electrons_per_atom": 3.4, "centre_eV": -5.03, "lower_mark_eV": -6.3, "upper_mark_eV": -2.7}, "O 2p": {"electrons_per_atom": 5.0, "centre_eV": -3.12, "lower_mark_eV": -5.6, "upper_mark_eV": -1.1}}, "shares_within_0.3_eV_of_the_valence_band_top_percent": {"Pd 4d": 48, "O 2p": 47, "Sr 4d": 2, "Mo 4d": 1, "the rest": 2}, "shares_within_0.3_eV_of_the_conduction_band_bottom_percent": {"Pd 4d": 31, "O 2p": 29, "Mo 4d": 29, "Sr 4d": 2, "the rest": 9}, "shares_of_the_highest_filled_state_percent": {"O 2p": 49, "Pd 4d": 46, "Sr 4d": 3, "Mo 4d": 1, "the rest": 1}, "shares_of_the_lowest_empty_state_percent": {"Pd 4d": 34, "Mo 4d": 27, "O 2p": 25, "Sr 4d": 2, "the rest": 11}}, "ground_state": {"method": "r²SCAN", "program": "our DFT code", "energy_above_hull_meV_per_atom": 103, "magnetic_order": "none"}, "run_times": {"this_property": ["Our DFT code, r²SCAN single point with density of states, 2 runs (10 atoms, 6×6×6 k-mesh, 12×12×12 k-mesh for the density of states): 24 to 25 s each on 16 vCPUs (AMD EPYC).", "Of these, the runs added for the analysis of the shells (methods run: r²SCAN) used 6.4 vCPU-minutes.", "Of these, the runs added for the analysis of the band edges (methods run: r²SCAN) used 6.7 vCPU-minutes.", "A calculation may also rest on runs that weren't added for it."]}}